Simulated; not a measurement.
{"formula": "LaGeSe3", "space_group": "P2_1/c", "property": "orbital make-up of the electronic states", "method": {"name": "r²SCAN+rVV10, with Löwdin's projections of the states", "program": "our DFT code", "known_error": "In our tests on 61 crystals, our DFT code and VASP agreed within 0.05 eV on a centre and 1 point on a share nine times in ten, but another choice of orbitals often changes a share by 10 to 60% of itself, and typically moves a centre by 0.1 eV, or by 0.3 for an early metal's d and 0.7 for a metal's p."}, "notes": ["Our DFT code projects the states on free atoms' orbitals, made orthogonal by Löwdin's method, and our own script averages over energy, so counts and shares are approximate.", "A shell's centre is the mean energy of the middle 80% of its filled states, over all its element's atoms, and its marks are the means around their 10% and 90% points. Its count includes its share of the bonds, so a formally empty shell has one too.", "Energies are from the valence-band top, and states are counted down to −12 eV, or −17 for La 5d, Ge 4s, Ge 4p and Se 4p. A shell may have gaps between its marks, so its centre is a mean and needn't be a level. Weight in a distant band can pull a mark far out, and the centre too.", "The shares of the highest filled and the lowest empty state are means over any states that are degenerate with them. Those within 0.3 eV can differ, since a flatter band nearby can outweigh that state.", "The rest of the states lies in shells that aren't named, such as most elements' outer s, or in no orbital, as between the atoms. Most metals' empty p shells aren't projected on, so their neighbours' counts and shares take in part of that weight.", "The d shell of La is wide enough to take in part of the neighbours' states, so its weight in the filled states can be too high.", "The f shell of La is empty in the free atom, so its count is mixed in from other states, and its weight in the filled states depends much on the projection.", "r²SCAN puts the empty f levels of La too low, so their share of the lowest empty states can be too high.", "These states are calculated without spin–orbit coupling, which would split Se 4p.", "The remaining notes are on the crystal's structure and ground state.", "The gap in r²SCAN+rVV10 is typically 20 to 30% too narrow, by our tests."], "values": {"filled_shells": {"La 5d": {"electrons_per_atom": 1.7, "centre_eV": null, "lower_mark_eV": null, "upper_mark_eV": -1.0}, "La 4f": {"electrons_per_atom": 0.2, "centre_eV": -1.47, "lower_mark_eV": -3.1, "upper_mark_eV": -0.5}, "Ge 4s": {"electrons_per_atom": 1.3, "centre_eV": -9.34, "lower_mark_eV": -13.7, "upper_mark_eV": -5.0}, "Ge 4p": {"electrons_per_atom": 2.4, "centre_eV": null, "lower_mark_eV": null, "upper_mark_eV": -1.5}, "Se 4p": {"electrons_per_atom": 4.5, "centre_eV": -2.24, "lower_mark_eV": -4.8, "upper_mark_eV": -0.7}}, "shares_within_0.3_eV_of_the_valence_band_top_percent": {"Se 4p": 77, "Ge 4p": 11, "La 5d": 3, "La 4f": 2, "Ge 4s": 2, "the rest": 4}, "shares_within_0.3_eV_of_the_conduction_band_bottom_percent": {"Se 4p": 27, "La 5d": 22, "Ge 4s": 22, "La 4f": 18, "Ge 4p": 4, "the rest": 7}, "shares_of_the_highest_filled_state_percent": {"Se 4p": 75, "Ge 4p": 17, "La 4f": 2, "Ge 4s": 1, "La 5d": 1, "the rest": 3}, "shares_of_the_lowest_empty_state_percent": {"Se 4p": 29, "La 5d": 25, "Ge 4s": 24, "La 4f": 9, "Ge 4p": 4, "the rest": 9}}, "structure": {"cell": {"a": 6.953, "b": 7.958, "c": 11.626, "beta": 124.33}, "sites": [["La", "4e", 0.2106, 0.1239, 0.2512], ["Ge", "4e", 0.1472, 0.6011, 0.0694], ["Se", "4e", 0.0839, 0.1787, 0.9351], ["Se", "4e", 0.2955, 0.6917, 0.9415], ["Se", "4e", 0.4214, 0.0245, 0.7826]], "relaxed_in": "r²SCAN+rVV10", "starting_structure": "a calculated one from the Alexandria database"}, "ground_state": {"method": "r²SCAN+rVV10", "program": "our DFT code", "energy_above_hull_meV_per_atom": 2, "magnetic_order": "none"}, "notes_on_the_results": {"notes": ["Part of La 5d lies far down, among the s bands, which pull its lower mark down to −11.3 eV, and can pull its centre too, which comes out at −3.12 eV, so neither is given as a value.", "Part of Ge 4p lies far down, among the s bands, which pull its lower mark down to −12.6 eV, and can pull its centre too, which comes out at −5.14 eV, so neither is given as a value."]}, "run_times": {"this_property": ["Our DFT code, r²SCAN+rVV10 single point with density of states (20 atoms, 48 k-points, 336-point k-mesh for the density of states): 93 s on 16 vCPUs (AMD EPYC)."]}}